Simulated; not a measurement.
{"formula": "Mg2TiSn", "space_group": "P4/mmm", "property": "relaxed structure and formation energy", "method": {"name": "r²SCAN", "program": "dft", "known_error": "On alloys and other crystals with few anions or none in our tests, it missed measured formation enthalpies by 0.05 eV per atom and volumes by 1.5% on average. Its competing phases and elements may have used any of our builds. Put on one zero, their energies agreed within 0.13 meV per atom in nine of ten, but about one magnetic run in fifty ended in another state."}, "notes": ["A learned potential took the relaxation's first steps, and DFT finished it. No distortion of lower symmetry was looked for, except any that an order of spins or orbitals brings, so the crystal may be unstable against one.", "The values with spin–orbit coupling rest on a further run, with no atom moved and the spins started along c. All the others leave it out.", "The hull is built from a list of measured and predicted phases of these elements, in the same method. Most of those were relaxed by a learned potential and then loosely by DFT, which in a few left the potential's cell as it was.", "In our tests the cohesive energies of 22 transition metals missed by 0.4 eV per atom on average, and a compound carries its elements' errors in proportion.", "The states at the Fermi level are averaged over about 0.1 eV.", "The formation energy is relative to hcp Mg, ω-Ti (lower in r²SCAN than its usual form) and grey Sn.", "Our list of phases has no other structure of this formula, so none was compared.", "r²SCAN puts grey tin, the reference for Sn, about 0.1 eV per atom too far below white tin, the metal (against the real difference in Mehl et al., arXiv:2010.07168). So a metal's formation energy can be about 0.1 eV too high for each Sn atom, as our fit to measured intermetallics also finds, with a wide scatter. That changes its energy above the hull only where elemental Sn is a competing phase.", "r²SCAN can give a metal moments that are too large, or that the real one lacks, and can choose the wrong order."], "caution": "Some of these results are doubtful; see the notes after them.", "values": {"formation_energy_eV_per_atom": -0.204, "energy_above_hull_meV_per_atom": 41, "cohesive_energy_eV_per_atom": 3.05, "band_gap_eV": 0.0, "states_at_fermi_level_per_eV_per_atom": 0.27, "unenhanced_sommerfeld_coefficient_mJ_per_K2_per_mol_of_atoms": 0.64, "density_g_per_cm3": 4.45, "volume_Å3_per_atom": 20.09, "magnetic_order": "antiferromagnetic", "kind_of_order_is_decided_in_this_method": true, "net_moment_μB_per_formula_unit": 0.0, "formation_energy_with_spin_orbit_eV_per_atom": -0.205, "band_gap_with_spin_orbit_eV": 0.0, "states_at_fermi_level_with_spin_orbit_per_eV_per_atom": 0.27, "dimensions_of_bonding": 3, "is_polar": false, "nearest_neighbours_Å": {"Mg–Mg": 3.01, "Ti–Sn": 3.01}, "neighbours": {"Mg": "4 Mg at 3.01 Å, 4 Ti at 3.07 Å and 4 Sn at 3.07 Å [cuboctahedron]", "Ti": "4 Sn at 3.01 Å and 8 Mg at 3.07 Å", "Sn": "4 Ti at 3.01 Å and 8 Mg at 3.07 Å [cuboctahedron]"}, "lowest_mixture_of_other_formulas": [{"formula": "Mg2Sn", "space_group": "Fm-3m", "share_of_atoms": 0.5, "formation_energy_eV_per_atom": -0.26, "structure_is_from": "the Materials Project"}, {"formula": "Ti3Sn", "space_group": "Pm-3n", "share_of_atoms": 0.333, "formation_energy_eV_per_atom": -0.344, "structure_is_by_analogy": true}, {"formula": "Mg", "share_of_atoms": 0.167}], "energy_above_that_mixture_meV_per_atom": 41}, "structure": {"cell": {"a": 4.256, "c": 4.436}, "sites": [["Mg", "2e", 0, 0.5, 0.5], ["Ti", "1a", 0, 0, 0], ["Sn", "1c", 0.5, 0.5, 0]], "relaxed_in": "r²SCAN", "before_relaxation": {"source": "a calculated one from the Alexandria database", "space_group": "P4/mmm", "cell": {"a": 4.245, "c": 4.433}, "sites": [["Mg", "2e", 0, 0.5, 0.5], ["Ti", "1a", 0, 0, 0], ["Sn", "1c", 0.5, 0.5, 0]]}}, "notes_on_the_results": {"notes": ["In its magnetic order, a distortion strains the crystal by up to 0.6%, which is averaged out in the structure that is given.", "It has no gap, as the valence and conduction bands overlap, by at least 0.67 eV.", "With spin–orbit coupling it has no gap, as the valence and conduction bands overlap by at least 0.63 eV. Without it there is none, as they overlap by at least 0.67 eV. The two overlaps come from different k-points, so a change in them needn't all be the coupling's."]}, "run_times": {"relaxation_and_ground_state": ["The learned potential PET-MAD, first guess at the structure, which DFT may not use (4 atoms): 10 s on 4 vCPUs (AMD EPYC).", "r²SCAN single point, 11 runs: from 5 s (4 atoms, 392 k-points, light settings) to 12 s (8 atoms, 216 k-points, spin-polarised, light settings) on 4 vCPUs, summing to 89 s.", "r²SCAN single point (8 atoms, 512 k-points, spin-polarised): 5 s on 16 vCPUs (AMD EPYC).", "r²SCAN relaxation (4 atoms, 432 k-points, spin-polarised, 5 steps): 13 s on 4 vCPUs (Intel Xeon).", "r²SCAN relaxation, 2 runs (spin-polarised, 4 steps): 8 s (8 atoms, 216 k-points) and 16 s (4 atoms, 2,560 k-points) on 16 vCPUs (AMD EPYC).", "r²SCAN single point with band energies, 4 runs (8 atoms, 512 k-points, spin-polarised): from 11 s (bands at 37 k-points) to 28 s (bands at 725 k-points) on 16 vCPUs (AMD EPYC), summing to 64 s.", "r²SCAN single point with density of states (8 atoms, 128 k-points, 1,024-point k-mesh for the density of states, spin-polarised): 9 s on 16 vCPUs (AMD EPYC).", "r²SCAN+SOC single point with density of states (8 atoms, 128 k-points, 1,024-point k-mesh for the density of states): 35 s on 16 vCPUs (AMD EPYC).", "r²SCAN+SOC single point with band energies (8 atoms, 128 k-points, bands at 13 k-points): 9 s on 16 vCPUs (AMD EPYC).", "Together these used 46 vCPU-minutes."]}}